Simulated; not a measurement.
{"formula": "Ba2AcSbO6", "space_group": "C2/m", "property": "relaxed structure and formation energy", "method": {"name": "r²SCAN", "program": "dft", "known_error": "On oxides and halides in our tests, it missed measured formation enthalpies by 0.07 eV per atom and volumes by 1% on average."}, "notes": ["A learned potential took the relaxation's first steps, and DFT finished it. No distortion of lower symmetry was looked for, except any that an order of spins or orbitals brings, so the crystal may be unstable against one.", "The values with spin–orbit coupling rest on a further run, with no atom moved. All the others leave it out.", "The hull is built from a list of measured and predicted phases of these elements, in the same method. Most of those were relaxed by a learned potential and then loosely by DFT, which in a few left the potential's cell as it was.", "A label such as O1 counts that element's sites, in the structure's order.", "The formation energy is relative to bcc Ba, fcc Ac, rhombohedral Sb and O₂ molecules.", "Actinium has no stable isotope, so this crystal is radioactive.", "The gap in r²SCAN is typically 20 to 30% too narrow, by our tests.", "With spin–orbit coupling a gap in r²SCAN is usually too narrow, so it needn't be nearer the real one than the gap without."], "caution": "Some of these results are doubtful; see the notes after them.", "values": {"formation_energy_eV_per_atom": -2.812, "energy_above_hull_meV_per_atom": 0, "cohesive_energy_eV_per_atom": 5.53, "band_gap_eV": 4.47, "gap_is_direct": false, "least_direct_gap_eV": 4.72, "density_g_per_cm3": 7.12, "volume_Å3_per_atom": 16.77, "magnetic_order": "none", "formation_energy_with_spin_orbit_eV_per_atom": -2.808, "band_gap_with_spin_orbit_eV": 4.36, "least_direct_gap_with_spin_orbit_eV": 4.73, "dimensions_of_bonding": 3, "is_polar": false, "nearest_neighbours_Å": {"Sb–O": 2.0, "Ac–O": 2.44, "Ba–O": 2.73}, "neighbours": {"Ba": "12 O at 2.73 to 3.54 Å [distorted BaO₁₂ cuboctahedron]", "Ac": "6 O (4 at 2.44 and 2 at 2.45 Å) [AcO₆ octahedron, angles 86 to 94°]", "Sb": "6 O (4 at 2.00 and 2 at 2.01 Å) [SbO₆ octahedron]", "O1": "1 Sb at 2.01 Å, 1 Ac at 2.45 Å and 3 Ba (1 at 2.73 and 2 at 3.13 Å)", "O2": "1 Sb at 2.00 Å, 1 Ac at 2.44 Å and 4 Ba (2 at 2.80 to 2.86 and 2 at 3.31 to 3.46 Å)"}, "shortest_distances_of_other_pairs_Å": {"Ba–Sb": 3.75, "Ba–Ac": 3.78}, "lowest_mixture_of_other_formulas": [{"formula": "Ba5Sb2O10", "space_group": "Cmc2_1", "share_of_atoms": 0.68, "formation_energy_eV_per_atom": -2.533, "structure_is_by_analogy": true}, {"formula": "Ac3SbO7", "space_group": "Cmcm", "share_of_atoms": 0.22, "formation_energy_eV_per_atom": -3.108, "structure_is_by_analogy": true}, {"formula": "Ac2O3", "space_group": "P-3m1", "share_of_atoms": 0.1, "formation_energy_eV_per_atom": -3.6, "structure_is_from": "the Materials Project"}], "energy_above_that_mixture_meV_per_atom": -46}, "structure": {"cell": {"a": 10.637, "b": 6.155, "c": 6.247, "beta": 124.91}, "sites": [["Ba", "4i", 0.2461, 0, 0.7381], ["Ac", "2a", 0, 0, 0], ["Sb", "2d", 0, 0.5, 0.5], ["O", "4i", 0.2772, 0, 0.2037], ["O", "8j", 0.0411, 0.2709, 0.3198]], "relaxed_in": "r²SCAN", "before_relaxation": {"source": "a calculated one from the Open Quantum Materials Database", "space_group": "P-1", "cell": {"a": 6.114, "b": 6.131, "c": 6.161, "alpha": 60.64, "beta": 60.9, "gamma": 60.28}, "sites": [["Ba", "2i", 0.2467, 0.2498, 0.2593], ["Ac", "1a", 0, 0, 0], ["Sb", "1h", 0.5, 0.5, 0.5], ["O", "2i", 0.2283, 0.3175, 0.694], ["O", "2i", 0.2441, 0.78, 0.6734], ["O", "2i", 0.349, 0.7174, 0.2008]]}}, "notes_on_the_results": {"notes": ["The crystal's relaxation began in space group P-1 with 10 atoms in the primitive cell, and ended within 0.03 Å of the higher symmetry of space group C2/m.", "Through its 12 O, Ba shares faces with 6 Ba, 4 Ac and 4 Sb, and corners with 12 Ba. Through its 6 O, Ac shares faces with 8 Ba, and corners with 6 Sb. Through its 6 O, Sb shares faces with 8 Ba, and corners with 6 Ac.", "Another structure of this formula, one built by analogy with a form of Ba₂LaSbO₆, in space group R-3, is level with the crystal, and has nearly the same volume.", "No moments survive from a start with parallel spins.", "The band gap is indirect, from the zone-boundary point k = (0, 0, 0.5) to Γ. The least direct gap lies at Γ. Here k is in the reciprocal axes of the conventional cell."]}, "run_times": {"relaxation_and_ground_state": ["The learned potential PET-MAD, first guess at the structure, which DFT may not use (10 atoms): 12 s on 4 vCPUs (AMD EPYC).", "r²SCAN single point, 2 runs (10 atoms, 60 k-points): 21 s and 75 s (spin-polarised) on 4 vCPUs (Intel Xeon).", "r²SCAN relaxation, 2 runs (10 atoms): 32 s (6×6×6 k-mesh, 2 steps) and 52 s (60 k-points, 16 steps) on 16 vCPUs (Intel Xeon).", "r²SCAN single point with band energies (10 atoms, 60 k-points, bands at 228 k-points): 15 s on 16 vCPUs (Intel Xeon).", "r²SCAN single point with band energies, 2 runs (10 atoms, 60 k-points): 28 s (bands at 30 k-points) and 29 s (bands at 15 k-points) on 4 vCPUs (Intel Xeon).", "r²SCAN+SOC single point with band energies, 2 runs (10 atoms, 60 k-points): 47 s (bands at 13 k-points) and 2.4 min (with a search for the band edges over many further k-points) on 16 vCPUs.", "Together these used 88 vCPU-minutes."]}}